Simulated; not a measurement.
{"material": "Fm-3m NbN(100) on Fm-3m Co₂MnSn(100)", "family": "joints between two conductors", "design": {"substrate": "Co2MnSn", "film": "NbN", "fit": 1}, "method": "One abrupt interface between two stoichiometric slabs in vacuum, at 0 K, with the film strained to the substrate. Indices are on the axes of each space group's standard setting. Each crystal was relaxed beforehand in r²SCAN+rVV10 in VASP. The learned potential PET-MAD ranked its faces and endings, and with D3 chose the arrangement, and but for magnetic metals and some other magnets set the film's thinning and inner displacements and each slab's far face, which DFT holds as they are. r²SCAN+rVV10 in our DFT code (PAW, 480 eV, dipole correction) relaxed up to 6 Å on each side of the interface, and the same atoms of each slab alone, for up to three pairs of endings. The values are those of the pair with the highest work of separation less the cost of its two cuts, which is the potential's less what the bare slabs gain in DFT.", "check_against_measurements": {"summary": "The works were compared with published values for 30 pairs. The 6 pairs of solid elements, whose values rest on estimated surface energies, were 0.27 J/m² off (root mean square), but the 24 of a metal on a carbide, nitride or boride, mostly measured as liquid drops and then raised by 28% (the median by which the solid metals' calculated surface energies exceed their liquids' measured surface tensions), were 1.3 J/m² too high on average, and their differences hardly beat predicting none (1.15 against 1.26 J/m²). The work functions of 41 faces, nearly all of elements, were 0.31 eV off, and 0.11 eV too low on average. Works between other compounds, and the distance, are unchecked. About a fifth of the library was added after this comparison: most of its magnets, ordered alloys and semimetals, every crystal of over 24 atoms, and those with Pr, Nd or a noble gas.", "properties": {"work of separation": {"bar": "missed, with an error in a change of 1.18 J/m², against a bar of 0.45 and 1.44 for predicting no change", "least_change_taken_as_resolved": "1.45 J/m²"}, "contact potential": {"bar": "missed, with an error in a change of 0.41 eV, against a bar of 0.30 and 0.82 for predicting no change", "least_change_taken_as_resolved": "0.45 eV"}}}, "warnings": ["r²SCAN often makes a magnetic metal's moments too large, as it may Co₂MnSn's.", "Nothing tests how far the two crystals would react in time, or whether this interface could be grown. Other faces, endings or oxygen contents can give very different values."], "substrate": {"formula": "Co2MnSn", "space_group": "Fm-3m", "lattice_lengths_A": [5.935, 5.935, 5.935], "face": "(100)", "cells_in_the_ending": 1, "outer_planes_before_relaxing": "Co₂, MnSn at 1.5 Å, Co₂ at 3.0 Å", "on_the_relaxed_bare_face": "each element's outermost atom lies at a depth of 0.0 Å for Co, 1.6 Å for Sn and 1.6 Å for Mn", "bare_work_function_eV": 4.31}, "film": {"formula": "NbN", "space_group": "Fm-3m", "lattice_lengths_A": [4.404, 4.404, 4.404], "face": "(100)", "cells_in_the_ending": 1, "outer_planes_before_relaxing": "NbN, NbN at 2.2 Å", "on_the_relaxed_bare_face": "each element's outermost atom lies at a depth of 0.0 Å for N and 0.5 Å for Nb", "note": "The lattice lengths are the unstrained crystal's, and the bare levels the strained film's.", "bare_work_function_eV": 3.66}, "fit": "2 cells of NbN(100) on 1 of Co₂MnSn(100), with [010] along [011], in 17.6 Å² and 40 atoms; the film is strained by −4.7% and −4.7% in the plane and +1.9% along its normal", "values": {"work_of_separation_J_per_m2": 4.43, "shortest_distance_across_A": 2.03, "contact_potential_eV": -0.64}, "standard_errors": {}, "definitions": {"work_of_separation_J_per_m2": "The energy to part the interface into two relaxed slabs, with the film still strained.", "shortest_distance_across_A": "The shortest distance between an atom of the substrate and one of the film.", "contact_potential_eV": "The film's work function less the substrate's, on the bare faces that join."}, "search": ["the learned potential PET-MAD, with D3's dispersion, relaxed 32 placings of 2 pairs of endings, and has a work of separation of 4.01 J/m² for this one", "Co₂MnSn ends, before relaxing and in one cell of its face, in Co₂, MnSn at 1.5 Å, Co₂ at 3.0 Å", "NbN ends, before relaxing and in one cell of its face, in NbN, NbN at 2.2 Å", "the potential has no spin, and was given Ni in place of Co and Cr in place of Mn", "in the search, magnetic Co₂MnSn kept its bulk's structure throughout"], "other_endings": ["in the same DFT with Co₂MnSn ending in MnSn, Co₂ at 1.5 Å, MnSn at 3.0 Å, which ranks 2.93 J/m² behind: contact potential −0.43 eV and work of separation 1.53 J/m², with a bare work function of 4.09 eV for Co₂MnSn and N–Mn nearest across (its joined cell's furthest atom, of Nb, moved 0.61 Å)"], "bonding": "shortest distance across 2.03 Å (N–Co, the film's atom first); contacts within 1.17 times their covalent radii and 0.7 Å of both atoms' shortest: N–Co 11.4 per nm² at 2.03 Å, Nb–Co 45.4 per nm² at 2.67–2.68 Å, Nb–Mn 5.7 per nm² at 3.18 Å, Nb–Sn 5.7 per nm² at 3.22 Å", "magnetism": ["bulk Co₂MnSn is ferromagnetic, with 1.0 µB on Co and 3.4 µB on Mn and 5.2 µB for each formula unit, which came lowest from 10 collinear starts in VASP's r²SCAN before it was relaxed, by 96 meV for each magnetic atom; longer and non-collinear orders weren't tried, and the real crystal's may differ", "in our DFT code's spheres, which differ from VASP's, its magnetic atoms nearest the interface have 1.3 µB on Co, against 1.9 µB on Co at the bare face; inside the slab they have 1.1 µB on Co and 3.4 µB on Mn", "with spins started as in the bulk, the joined cell has 23.3 µB, and its parts 24.1"], "moments_of_the_structures_atoms_bohr_magnetons": [3.91, -0.04, 1.28, 1.28, 3.37, -0.06, 1.08, 1.08, 3.38, -0.06, 1.17, 1.17, 3.54, -0.04, 1.31, 1.31, 0.0, -0.0, 0.0, 0.0, 0.0, -0.0, 0.01, 0.0, 0.03, -0.01, 0.02, -0.0, 0.0, -0.0, 0.0, 0.0, 0.0, -0.0, 0.01, 0.0, 0.03, -0.01, 0.06, -0.01], "structure": {"cell_A": [[4.197, 0.0, 0.0], [0.0, 4.197, 0.0], [0.0, 0.0, 38.4]], "symbols": "Mn Sn Co Co Mn Sn Co Co Mn Sn Co Co Mn Sn Co Co Nb N Nb N Nb N Nb N Nb N Nb N Nb N Nb N Nb N Nb N Nb N Nb N", "substrate_atoms": 16, "positions_from_the_learned_potential_A": [[0.0, 0.0, 7.28], [2.1, 2.1, 7.28], [2.1, -0.0, 8.76], [-0.0, 2.1, 8.76], [2.1, 2.1, 10.25], [0.0, 0.0, 10.25], [-0.0, 2.1, 11.73], [2.1, -0.0, 11.73], [0.0, 0.0, 13.21], [2.1, 2.1, 13.21], [2.1, -0.0, 14.7], [0.0, 2.1, 14.7], [2.1, 2.1, 16.18], [0.0, 0.0, 16.18], [-0.0, 2.1, 17.67], [2.1, -0.0, 17.67], [2.11, 4.19, 30.79], [2.11, 2.09, 31.12], [2.1, 2.1, 28.86], [2.1, 4.19, 28.58], [2.1, 4.19, 26.38], [2.1, 2.09, 26.38], [2.06, 2.11, 23.89], [2.13, 0.01, 24.24], [2.11, 0.01, 21.95], [2.08, 2.11, 21.61], [2.09, 2.1, 19.32], [2.1, 0.0, 19.66], [0.01, 2.09, 30.79], [0.01, 4.19, 31.12], [0.0, 4.19, 28.86], [0.0, 2.09, 28.58], [4.19, 2.1, 26.38], [4.19, 4.19, 26.38], [0.03, 4.19, 23.89], [4.16, 2.09, 24.24], [4.18, 2.1, 21.95], [0.01, 4.2, 21.59], [0.0, 4.2, 19.35], [4.19, 2.1, 19.66]], "relaxed_positions_A": [[0.0, 0.0, 7.28], [2.1, 2.1, 7.28], [2.1, 0.0, 8.76], [0.0, 2.1, 8.76], [2.1, 2.1, 10.25], [0.0, 0.0, 10.25], [0.0, 2.1, 11.73], [2.1, 0.0, 11.73], [0.0, -0.0, 13.21], [2.1, 2.1, 13.22], [2.1, 0.0, 14.7], [-0.0, 2.1, 14.7], [2.1, 2.1, 16.19], [-0.0, 0.0, 16.15], [-0.0, 2.1, 17.72], [2.1, 0.0, 17.72], [2.11, 4.19, 30.87], [2.11, 2.1, 31.2], [2.1, 2.1, 28.94], [2.1, 4.2, 28.66], [2.1, 4.2, 26.46], [2.1, 2.1, 26.46], [2.1, 2.1, 23.96], [2.1, 0.0, 24.3], [2.1, -0.0, 22.03], [2.1, 2.1, 21.7], [2.1, 2.1, 19.37], [2.1, 0.0, 19.75], [0.01, 2.1, 30.87], [0.01, 4.2, 31.2], [0.0, 4.2, 28.94], [0.0, 2.1, 28.66], [4.2, 2.1, 26.46], [4.2, 4.2, 26.46], [-0.0, 4.2, 23.96], [4.2, 2.1, 24.3], [4.19, 2.1, 22.03], [-0.0, 4.2, 21.68], [-0.0, 4.2, 19.38], [4.2, 2.1, 19.75]], "largest_force_eV_per_A": 0.038}, "run_times": ["structure search with the learned potential PET-MAD and D3 (40 atoms): 143 s on 16 vCPUs (AMD EPYC).", "r²SCAN+rVV10 relaxation of a slab in our DFT code, 5 runs (16 to 40 atoms): 44 to 864 s each on 16 vCPUs (AMD EPYC, Intel Xeon).", "r²SCAN+rVV10 single point of a slab in our DFT code, 5 runs (16 to 40 atoms): 15 to 437 s each on 16 vCPUs (AMD EPYC)."]}